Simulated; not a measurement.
{"formula": "Cu2CdSiS4", "space_group": "Pmn2_1", "property": "the gap in a hybrid whose exact exchange follows the crystal's screening at every distance", "method": {"name": "a range-separated dielectric-dependent hybrid, starting from the crystal as relaxed in r²SCAN", "program": "dft", "run_in": "DD-RSH-CAM with spin–orbit coupling", "in_general": "DD-RSH-CAM (Chen et al., 2018, Phys. Rev. Materials 2, 073803) has full exact exchange at short range, and at long range a share 1/ε∞, by r²SCAN. Elements beyond Ni bring spin–orbit coupling, except beside some lanthanides. Zero-point motion is omitted. On 37 semiconductors without O or Cu, at measured cells, its mean error was 0.16 eV, and plain HSE06's 0.22. Many oxides' gaps are 0.5 to 1 eV too wide. The DFT code gives the permittivity, the screening and the levels. Our own scripts fit the range, and find the band edges, taking levels between the k-mesh's points from a like hybrid of shorter range.", "caveats": ["In our tests DD-RSH-CAM gives Cu₂O its measured gap, but makes those of CuCl, CuBr and CuI 0.5 to 0.8 eV too wide."]}, "notes": ["The DFT code calculated the crystal as relaxed in r²SCAN, with no atom moved, and made its orbitals self-consistent in the dielectric-dependent hybrid DD-RSH-CAM. Here its share of exact exchange falls from 100% at short range to 14.9% at long range, and the rest is PBE's. The share is half way down when two electrons are 0.37 Å apart.", "In our tests DD-RSH-CAM gives Cu₂O its measured gap, but makes those of CuCl, CuBr and CuI 0.5 to 0.8 eV too wide."], "structure": {"cell": {"a": 7.611, "b": 6.44, "c": 6.239}, "sites": [["Cu", "4b", 0.2484, 0.1752, 0], ["Cd", "2a", 0, 0.3468, 0.4969], ["Si", "2a", 0, 0.6809, 0.9934], ["S", "2a", 0, 0.359, 0.9042], ["S", "2a", 0, 0.7086, 0.3361], ["S", "4b", 0.2238, 0.8405, 0.8653]], "relaxed_in": "r²SCAN", "starting_structure": "a calculated one from the Materials Project"}, "values": {"band_gap_by_DD-RSH-CAM_in_eV": 3.0, "excess_of_the_least_direct_gap_over_the_band_gap_by_DD-RSH-CAM_in_eV": 0, "electronic_permittivity_by_r²SCAN": 6.73, "inverse_range_of_the_screening_in_Å⁻¹": 1.29}, "notes_on_the_results": {"notes": ["The share at long range is the inverse of the electronic permittivity, which by perturbation theory in r²SCAN is 6.73, the mean of the principal values 6.59, 6.64 and 6.95.", "The inverse range, μ = 1.29 Å⁻¹, is fitted to the screening, as calculated at 1274 wavevectors in the random-phase approximation on r²SCAN's bands.", "Band gap in DD-RSH-CAM, with spin–orbit coupling: 3.00 eV, direct, at Γ. Without the coupling the band gap is the same. The change that the coupling makes was found on a coarser k-mesh."]}, "run_times": {"this_calculation": ["r²SCAN DFPT permittivity and Born charges with their ground state (16 atoms, 72 k-points, further k-points of its own for the field's response): 91 s on 16 vCPUs (AMD EPYC).", "RPA@r²SCAN dielectric matrix at one q-point with its ground state (16 atoms, 2 k-points, 1,276 empty bands, 150 eV screening cutoff): 29 s on 16 vCPUs (AMD EPYC).", "DD-RSH-CAM single point, 2 runs (16 atoms): 57 s (3×3×3 k-mesh) and 1.8 min (54 k-points) on 16 vCPUs.", "DD-RSH-CAM's screened stand-in single point with band energies, 2 runs (16 atoms, bands at 4 k-points): 1.8 min (3×3×3 k-mesh) and 5.2 min (54 k-points) on 16 vCPUs (Intel Xeon).", "r²SCAN+SOC single point with band energies (16 atoms, 24 k-points, with a search for the band edges over many further k-points): 4 s on one H100 GPU.", "DD-RSH-CAM+SOC single point (16 atoms, 3×3×3 k-mesh): 14 min on 16 vCPUs (Intel Xeon).", "Together these used 6.8 vCPU-hours and 4 s of an H100."]}}